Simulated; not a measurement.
{"series": "Core levels after a step on α-cristobalite SiO₂(101) with 4.9 single silanols per nm²: first a precursor of Si binds at O–H and loses H as H₂; and in this step O₃ enters the grafted atom's bond to H", "what_changes": "the rest of the precursor", "about": "These values are gathered from the members' own records, and the series may have further members that aren't given here. A pair of members is compared in the methods that have both. The methods disagree on it if two put it in opposite orders, each by more than any stated margin, and it's otherwise too close to tell if one is within that margin. Signs are counted likewise. A percentage is null where the mean size is within the margin. Agreement between methods doesn't show that they're right.", "quantities": [{"quantity": "Si 2p3/2 binding energy from the clean face's vacuum level, in eV", "methods_and_checks": ["Plane-wave PAW DFT in VASP 6.6.1, as the difference of total energies with and without a core hole, corrected on a surface for the hole's periodic images. Each functional takes the same structure, which r²SCAN+rVV10 in our DFT code relaxed, mostly from a learned potential's proposal. Each element's binding energies are tied to one measured line, so the functionals' agreement on their size shows little, and it's their changes between members that test them. The runs have a frozen core, and on our test molecules r²SCAN's 2p shifts of Al, Si, P and S were on average 6 to 7% larger than all-electron PySCF's, by up to 0.6 eV, and some metals' were off by as large a share or more. A small shift whose initial- and final-state parts nearly cancel can be off by a larger one. A member with unlike atoms of an element gives the sort that its note names. Unless the quantity names an element, that atom can be of another element from one member to the next, as the one that binds comes first. Outside metals each face has its own zero, its vacuum level, so a change of binding energy between faces includes that of their potentials, and spectra wouldn't show it as it stands. Members can differ in their site and coverage, and their own records have the known errors."], "members": [{"member": "SiH₂Me₂", "note": "2p3/2 of Si in C2H7O3Si, bonded to O and 2 C, and to O of the surface; its sort is unchecked against measurements", "r²SCAN": 107.15, "HSE06": 107.21, "PBEsol": 107.02}, {"member": "SiH₃Me", "note": "2p3/2 of Si in CH5O3Si, bonded to H, O and C, and to O of the surface; its sort is unchecked against measurements", "r²SCAN": 107.45, "HSE06": 107.51, "PBEsol": 107.31}], "agreement": {"margin": 0.1, "all methods": {"on_each_member's_sign": {"agree": 2, "disagree": 0}, "on_each_pair's_order": {"agree": 1, "disagree": 0}}, "HSE06 against r²SCAN": {"on_each_member's_sign": {"agree": 2, "disagree": 0}, "on_each_pair's_order": {"agree": 1, "disagree": 0}, "mean_difference": 0.06, "mean_absolute_difference_as_percent_of_the_mean_size": 0.1, "mean_absolute_difference_in_changes_between_members_as_percent_of_their_mean_size": 0.0}, "PBEsol against r²SCAN": {"on_each_member's_sign": {"agree": 2, "disagree": 0}, "on_each_pair's_order": {"agree": 1, "disagree": 0}, "mean_difference": -0.135, "mean_absolute_difference_as_percent_of_the_mean_size": 0.1, "mean_absolute_difference_in_changes_between_members_as_percent_of_their_mean_size": 3.3}}}, {"quantity": "O 1s binding energy from the clean face's vacuum level, in eV", "methods_and_checks": ["Plane-wave PAW DFT in VASP 6.6.1, as the difference of total energies with and without a core hole, corrected on a surface for the hole's periodic images. Each functional takes the same structure, which r²SCAN+rVV10 in our DFT code relaxed, mostly from a learned potential's proposal. Each element's binding energies are tied to one measured line, so the functionals' agreement on their size shows little, and it's their changes between members that test them. The runs have a frozen core, and on our test molecules r²SCAN's 2p shifts of Al, Si, P and S were on average 6 to 7% larger than all-electron PySCF's, by up to 0.6 eV, and some metals' were off by as large a share or more. A small shift whose initial- and final-state parts nearly cancel can be off by a larger one. A member with unlike atoms of an element gives the sort that its note names. Unless the quantity names an element, that atom can be of another element from one member to the next, as the one that binds comes first. Outside metals each face has its own zero, its vacuum level, so a change of binding energy between faces includes that of their potentials, and spectra wouldn't show it as it stands. Members can differ in their site and coverage, and their own records have the known errors."], "members": [{"member": "SiH₂Me₂", "note": "1s of O in C2H7O3Si, bonded to H and O; its own record has a doubt; its sort is unchecked against measurements. Its energy was slow to settle, probably as electrons drifted into a level that the hole pulls down, so every functional's value may include some or all of that transfer.", "r²SCAN": 539.35, "HSE06": 539.46, "PBEsol": 539.3}, {"member": "SiH₃Me", "note": "1s of O in CH5O3Si, bonded to H and O; its own record has a doubt; its sort is unchecked against measurements. Its energy was slow to settle, probably as electrons drifted into a level that the hole pulls down, so every functional's value may include some or all of that transfer.", "r²SCAN": 539.44, "HSE06": 539.55, "PBEsol": 539.4}], "agreement": {"margin": 0.1, "all methods": {"on_each_member's_sign": {"agree": 2, "disagree": 0}, "on_each_pair's_order": {"agree": 0, "disagree": 0, "too_close_to_tell": 1}}, "HSE06 against r²SCAN": {"on_each_member's_sign": {"agree": 2, "disagree": 0}, "on_each_pair's_order": {"agree": 0, "disagree": 0, "too_close_to_tell": 1}, "mean_difference": 0.11, "mean_absolute_difference_as_percent_of_the_mean_size": 0.0, "mean_absolute_difference_in_changes_between_members_as_percent_of_their_mean_size": null}, "PBEsol against r²SCAN": {"on_each_member's_sign": {"agree": 2, "disagree": 0}, "on_each_pair's_order": {"agree": 0, "disagree": 0, "too_close_to_tell": 1}, "mean_difference": -0.045, "mean_absolute_difference_as_percent_of_the_mean_size": 0.0, "mean_absolute_difference_in_changes_between_members_as_percent_of_their_mean_size": null}}}, {"quantity": "C 1s binding energy from the clean face's vacuum level, in eV", "methods_and_checks": ["Plane-wave PAW DFT in VASP 6.6.1, as the difference of total energies with and without a core hole, corrected on a surface for the hole's periodic images. Each functional takes the same structure, which r²SCAN+rVV10 in our DFT code relaxed, mostly from a learned potential's proposal. Each element's binding energies are tied to one measured line, so the functionals' agreement on their size shows little, and it's their changes between members that test them. The runs have a frozen core, and on our test molecules r²SCAN's 2p shifts of Al, Si, P and S were on average 6 to 7% larger than all-electron PySCF's, by up to 0.6 eV, and some metals' were off by as large a share or more. A small shift whose initial- and final-state parts nearly cancel can be off by a larger one. A member with unlike atoms of an element gives the sort that its note names. Unless the quantity names an element, that atom can be of another element from one member to the next, as the one that binds comes first. Outside metals each face has its own zero, its vacuum level, so a change of binding energy between faces includes that of their potentials, and spectra wouldn't show it as it stands. Members can differ in their site and coverage, and their own records have the known errors."], "members": [{"member": "SiH₂Me₂", "note": "1s of C in C2H7O3Si, bonded to 3 H and Si; its sort is unchecked against measurements", "r²SCAN": 289.72, "HSE06": 289.76, "PBEsol": 289.74}, {"member": "SiH₃Me", "note": "1s of C in CH5O3Si, bonded to 3 H and Si; its sort is unchecked against measurements", "r²SCAN": 289.89, "HSE06": 289.93, "PBEsol": 289.91}], "agreement": {"margin": 0.1, "all methods": {"on_each_member's_sign": {"agree": 2, "disagree": 0}, "on_each_pair's_order": {"agree": 1, "disagree": 0}}, "HSE06 against r²SCAN": {"on_each_member's_sign": {"agree": 2, "disagree": 0}, "on_each_pair's_order": {"agree": 1, "disagree": 0}, "mean_difference": 0.04, "mean_absolute_difference_as_percent_of_the_mean_size": 0.0, "mean_absolute_difference_in_changes_between_members_as_percent_of_their_mean_size": 0.0}, "PBEsol against r²SCAN": {"on_each_member's_sign": {"agree": 2, "disagree": 0}, "on_each_pair's_order": {"agree": 1, "disagree": 0}, "mean_difference": 0.02, "mean_absolute_difference_as_percent_of_the_mean_size": 0.0, "mean_absolute_difference_in_changes_between_members_as_percent_of_their_mean_size": 0.0}}}, {"quantity": "shift from the substrate's own line, of a surface atom that the species has changed, in eV", "methods_and_checks": ["Plane-wave PAW DFT in VASP 6.6.1, as the difference of total energies with and without a core hole, corrected on a surface for the hole's periodic images. Each functional takes the same structure, which r²SCAN+rVV10 in our DFT code relaxed, mostly from a learned potential's proposal. Each element's binding energies are tied to one measured line, so the functionals' agreement on their size shows little, and it's their changes between members that test them. The runs have a frozen core, and on our test molecules r²SCAN's 2p shifts of Al, Si, P and S were on average 6 to 7% larger than all-electron PySCF's, by up to 0.6 eV, and some metals' were off by as large a share or more. A small shift whose initial- and final-state parts nearly cancel can be off by a larger one. A member with unlike atoms of an element gives the sort that its note names. Unless the quantity names an element, that atom can be of another element from one member to the next, as the one that binds comes first. Outside metals each face has its own zero, its vacuum level, so a change of binding energy between faces includes that of their potentials, and spectra wouldn't show it as it stands. Members can differ in their site and coverage, and their own records have the known errors."], "members": [{"member": "SiH₂Me₂", "note": "1s of surface O bonded to Si, and to Si of the species; its sort is unchecked against measurements", "r²SCAN": -0.3, "HSE06": -0.32, "PBEsol": -0.3}, {"member": "SiH₃Me", "note": "1s of surface O bonded to Si, and to Si of the species; its sort is unchecked against measurements", "r²SCAN": -0.11, "HSE06": -0.13, "PBEsol": -0.11}], "agreement": {"margin": 0.1, "all methods": {"on_each_member's_sign": {"agree": 2, "disagree": 0}, "on_each_pair's_order": {"agree": 1, "disagree": 0}}, "HSE06 against r²SCAN": {"on_each_member's_sign": {"agree": 2, "disagree": 0}, "on_each_pair's_order": {"agree": 1, "disagree": 0}, "mean_difference": -0.02, "mean_absolute_difference_as_percent_of_the_mean_size": 9.8, "mean_absolute_difference_in_changes_between_members_as_percent_of_their_mean_size": 0.0}, "PBEsol against r²SCAN": {"on_each_member's_sign": {"agree": 2, "disagree": 0}, "on_each_pair's_order": {"agree": 1, "disagree": 0}, "mean_difference": 0.0, "mean_absolute_difference_as_percent_of_the_mean_size": 0.0, "mean_absolute_difference_in_changes_between_members_as_percent_of_their_mean_size": 0.0}}}]}